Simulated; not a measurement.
{"formula": "RbNaSeO4", "space_group": "P6_3", "property": "refractive index and optical absorption", "method": {"name": "r²SCAN by independent particles, moved to HSE06's gap, without excitons, local fields, phonons or spin–orbit coupling", "program": "dft", "known_error": "In our tests on 54 crystals with direct gaps over 1.2 eV, it missed the refractive index measured below the gap by 3% on average, while Abbe numbers were about a quarter too high, and absorption near the edge was often only half the measured."}, "notes": ["Coordinates of k are in the reciprocal axes of the conventional cell.", "The remaining notes are on the crystal's structure and ground state.", "The gap in r²SCAN is typically 20 to 30% too narrow, by our tests."], "structure": {"cell": {"a": 5.657, "c": 9.522}, "sites": [["Rb", "2a", 0, 0, 0], ["Na", "2b", "1/3", "2/3", 0.201], ["Se", "2b", "1/3", "2/3", 0.7982], ["O", "2b", "1/3", "2/3", 0.9708], ["O", "6c", 0.081, 0.709, 0.7429]], "relaxed_in": "r²SCAN", "starting_structure": "a calculated one, made by putting other elements into a structure from the Materials Project or the Crystallography Open Database and relaxing it with the learned potential PET-OMat"}, "values": {"refractive_index_at_long_wavelengths": 1.53, "electronic_permittivity": 2.35, "refractive_index_at_589_nm": 1.55, "refractive_index_at_589_nm_by_polarisation": {"across c": 1.55, "along c": 1.54}, "birefringence_at_long_wavelengths": 0.008, "birefringence_at_589_nm": 0.009, "abbe_number": 56, "onset_of_direct_absorption_at_1_per_μm_eV": 6.74, "onset_above_band_gap_eV": 0.98, "onset_of_direct_absorption_at_10_per_μm_eV": 7.02, "direct_absorption_at_589_nm_per_μm": 0, "efficiency_of_an_ideal_solar_cell_0.5_μm_thick_by_direct_absorption_percent": 0.0}, "ground_state": {"method": "r²SCAN", "program": "dft", "energy_above_hull_meV_per_atom": 27, "magnetic_order": "none"}, "notes_on_the_results": {"notes": ["Every transition is moved up by 1.21 eV, which makes the least direct gap 5.83 eV, as in HSE06. The band gap in HSE06 is 5.76 eV, and without phonons nothing is absorbed between the two.", "The transition across r²SCAN's least direct gap, at a point near k = (0, 0, 0.04), is forbidden or nearly so: its Kane energy 2|p|²/m is under 0.01 eV. The first transition at that point whose mean Kane energy is 1 eV or more lies 0.95 eV higher.", "Direct absorption that is under 1 per μm, but can still matter in a thick piece, begins at the least direct gap of 5.83 eV.", "The polarisations' onsets lie close together: their spread, from where one reaches 1 per μm to where all do, is 0.05 eV.", "Up to 13 eV, the mean ε₂, smoothed by 0.1 eV, has peaks of 3.1 at 8.6 eV, 3.0 at 9.8 eV, 2.6 at 11.6 eV and 2.7 at 12.1 eV.", "The onsets share the error of HSE06's gap. In our tests on crystals other than halides to which it gave 4 to 6 eV, HSE06 missed 14 measured band gaps by 0.4 eV on average, nearly always too narrow, and 28 edges of absorption by as much, either way."]}, "run_times": {"this_property": ["HSE06 single point with band energies (14 atoms, 32 k-points, bands at 3 k-points): 24 s on 16 vCPUs (Intel Xeon).", "r²SCAN single point with independent-particle optics (14 atoms, 75 k-points, 110 bands, k·p interpolation between the k-points): 40 s on 4 vCPUs (Intel Xeon).", "r²SCAN single point with independent-particle optics (14 atoms, 75 k-points, 1 k-point for the optics, 31 empty bands): 15 s on 4 vCPUs (Intel Xeon).", "Together these used 10 vCPU-minutes."]}}